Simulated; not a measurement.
{"formula": "Hf2V3Ga4", "space_group": "P2_1/c", "property": "relaxed structure and formation energy", "method": {"name": "r²SCAN", "program": "dft", "known_error": "On magnetic metals in our tests, it missed measured formation enthalpies by 0.08 eV per atom and volumes by 2% on average. Its competing phases and elements may have used any of our builds. Put on one zero, their energies agreed within 0.13 meV per atom in nine of ten, but about one magnetic run in fifty ended in another state."}, "notes": ["A learned potential took the relaxation's first steps, and DFT finished it. No distortion of lower symmetry was looked for, except any that an order of spins or orbitals brings, so the crystal may be unstable against one.", "The values with spin–orbit coupling rest on a further run, with no atom moved and the spins started along c. All the others leave it out.", "The hull is built from a list of measured and predicted phases of these elements, in the same method. Most of those were relaxed by a learned potential and then loosely by DFT, which in a few left the potential's cell as it was.", "In our tests the cohesive energies of 22 transition metals missed by 0.4 eV per atom on average, and a compound carries its elements' errors in proportion.", "The states at the Fermi level are averaged over about 0.1 eV.", "A label such as V1 counts that element's sites, in the structure's order.", "The formation energy is relative to hcp Hf, bcc V and α-Ga.", "Our list of phases has no other structure of this formula, so none was compared.", "r²SCAN's large moments on V made several metals' volumes over 5% too large in our tests."], "caution": "Some of these results are doubtful; see the notes after them.", "structure": {"cell": {"a": 6.821, "b": 6.78, "c": 6.704, "beta": 110.15}, "sites": [["Hf", "4e", 0.3125, 0.1635, 0.438], ["V", "2a", 0, 0, 0], ["V", "4e", 0.2471, 0.681, 0.2541], ["Ga", "4e", 0.0125, 0.1315, 0.6339], ["Ga", "4e", 0.4184, 0.5374, 0.6398]], "relaxed_in": "r²SCAN", "before_relaxation": {"source": "a guess, made by putting other elements into another crystal's structure, and relaxing or resizing it with learned potentials", "space_group": "P2_1/c", "cell": {"a": 6.758, "b": 6.718, "c": 6.64, "beta": 110.01}, "sites": [["Hf", "4e", 0.3118, 0.1666, 0.4412], ["V", "2a", 0, 0, 0], ["V", "4e", 0.2435, 0.6799, 0.2545], ["Ga", "4e", 0.0099, 0.1303, 0.6358], ["Ga", "4e", 0.4204, 0.5389, 0.6442]]}}, "values": {"formation_energy_eV_per_atom": -0.449, "energy_above_hull_meV_per_atom": 0, "cohesive_energy_eV_per_atom": 4.68, "band_gap_eV": 0.0, "states_at_fermi_level_per_eV_per_atom": 0.3, "unenhanced_sommerfeld_coefficient_mJ_per_K2_per_mol_of_atoms": 0.72, "density_g_per_cm3": 9.0, "volume_Å3_per_atom": 16.17, "magnetic_order": "ferrimagnetic", "kind_of_order_is_decided_in_this_method": true, "net_moment_μB_per_formula_unit": 0.94, "formation_energy_with_spin_orbit_eV_per_atom": -0.449, "band_gap_with_spin_orbit_eV": 0.0, "states_at_fermi_level_with_spin_orbit_per_eV_per_atom": 0.31, "dimensions_of_bonding": 3, "is_polar": false, "nearest_neighbours_Å": {"Ga–Ga": 2.49, "V–Ga": 2.49, "Hf–Ga": 2.71}, "neighbours": {"Hf": "7 Ga at 2.71 to 2.92 Å, 5 V at 3.17 to 3.47 Å and 3 Hf (1 at 3.27 and 2 at 3.55 Å)", "V1": "6 Ga (2 at 2.64, 2 at 2.65 and 2 at 2.69 Å), 4 V (2 at 2.91 and 2 at 3.00 Å) and 4 Hf (2 at 3.17 and 2 at 3.25 Å)", "V2": "6 Ga at 2.49 to 2.63 Å, 2 V at 2.91 and 3.00 Å and 3 Hf (1 at 3.18, 1 at 3.29 and 1 at 3.47 Å)", "Ga1": "1 Ga at 2.49 Å, 5 V at 2.50 to 2.65 Å and 3 Hf (1 at 2.72, 1 at 2.79 and 1 at 2.90 Å)", "Ga2": "4 V at 2.49 to 2.69 Å, 1 Ga at 2.54 Å and 4 Hf at 2.71 to 2.92 Å"}, "lowest_mixture_of_other_formulas": [{"formula": "Hf3V2Ga4", "space_group": "Pnma", "share_of_atoms": 0.55, "formation_energy_eV_per_atom": -0.505, "structure_is_from": "the Materials Project"}, {"formula": "HfV2Ga4", "space_group": "I4/mmm", "share_of_atoms": 0.272, "formation_energy_eV_per_atom": -0.441, "structure_is_from": "the Materials Project"}, {"formula": "V3Ga", "space_group": "Fm-3m", "share_of_atoms": 0.178, "formation_energy_eV_per_atom": -0.278, "structure_is_from": "our own calculations"}], "energy_above_that_mixture_meV_per_atom": -2}, "notes_on_the_results": {"notes": ["The relaxed crystal is itself among the listed phases, one built by analogy with a form of Hf₂Nb₃Ga₄.", "Only some starts reach its moments, and DFT often gives such a metal moments that the real one lacks, so this one's may not be real."]}, "run_times": {"relaxation_and_ground_state": ["The learned potential PET-OMat, first guess at the structure, which DFT may not use (18 atoms): 8 s on 4 vCPUs (AMD EPYC).", "r²SCAN single point, 2 runs (18 atoms, 36 k-points, spin-polarised): 2.4 to 2.9 min each on 4 vCPUs (AMD EPYC).", "r²SCAN single point (18 atoms, 126 k-points, spin-polarised, light settings): 4.1 min on 16 vCPUs (AMD EPYC).", "r²SCAN single point (18 atoms, 126 k-points, spin-polarised, light settings): 3.4 min on 32 vCPUs (AMD EPYC).", "r²SCAN relaxation, 3 runs (18 atoms, 150 k-points): from 20 s (5 steps) to 53 s (spin-polarised, 6 steps) on 16 vCPUs (AMD EPYC), summing to 96 s.", "r²SCAN single point, 20 runs: from 6 s (18 atoms, 126 k-points, light settings) to 2.1 min (18 atoms, 126 k-points, spin-polarised, light settings) on 16 vCPUs (AMD EPYC), summing to 14 min.", "r²SCAN single point, with its SCF unconverged (18 atoms, 126 k-points, spin-polarised, light settings): 9.4 min on 16 vCPUs (AMD EPYC).", "r²SCAN single point with band energies (18 atoms, 336 k-points, bands at 240 k-points, spin-polarised): 1.8 min on 16 vCPUs (AMD EPYC).", "r²SCAN single point with density of states (18 atoms, 72 k-points, 576-point k-mesh for the density of states, spin-polarised): 47 s on 16 vCPUs (AMD EPYC).", "r²SCAN+SOC single point with density of states (18 atoms, 72 k-points, 576-point k-mesh for the density of states): 2.6 min on 16 vCPUs (AMD EPYC).", "Together these used 11 vCPU-hours."]}}